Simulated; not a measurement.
{"formula": "SrCuAs", "space_group": "P6_3/mmc", "property": "self-trapping of a carrier as a small polaron", "of": {"carrier": "electron"}, "method": {"name": "r²SCAN supercell at one k-point, searched from several distortions in PBEsol, with the carrier's self-interaction avoided by taking its energy from an orbital of the distorted, neutral cell and its forces from a run with a twentieth of it", "program": "VASP 6.6.1, with our DFT code for the permittivities", "known_error": "In 34 cases in oxides and halides, of which only three were free holes, it agreed with measurement on whether a carrier traps itself."}, "notes": ["A starting distortion around a single atom was calculated for Sr and Cu, and for no other element."], "caution": "The crystal's structure or ground state is in some doubt; see the notes after the results.", "values": {"trapping_energy_eV": 0.0}, "structure": {"cell": {"a": 4.248, "c": 8.566}, "sites": [["Sr", "2a", 0, 0, 0], ["Cu", "2c", "1/3", "2/3", 0.25], ["As", "2d", "1/3", "2/3", 0.75]], "relaxed_in": "r²SCAN", "starting_structure": "a calculated one from the Materials Project"}, "ground_state": {"method": "r²SCAN", "program": "our DFT code", "energy_above_hull_meV_per_atom": 0, "magnetic_order": "none"}, "notes_on_the_results": {"notes": ["The supercell has 48 atoms, and its images lie 11.2 Å apart. In that cell, at one mean-value k-point, away from Γ, VASP relaxed three starting distortions with PBEsol, in which none bound the electron, and then the likeliest of them with r²SCAN. In r²SCAN, at that k-point, the undistorted cell's lowest empty orbital is 54% on Sr, 37% on Cu and 10% on As, counting only what lies within spheres about the atoms, which would miss much of it if it is s-like.", "No self-trapped electron was found. From the likeliest starting structure it spread too far to count as localised in both functionals, even when the forces that it exerts on the atoms were artificially increased. So the trapping energy is given as 0. A large polaron, wider than the cell, isn't ruled out.", "The remaining notes are on the crystal's structure and ground state.", "In r²SCAN, a gap as narrow as this crystal's is often half the real one, or less."]}, "run_times": {"this_property": ["Our DFT code, r²SCAN single point (6 atoms, 81 k-points): 6 s on 4 vCPUs (AMD EPYC).", "Our DFT code, r²SCAN DFPT Γ-point phonons, permittivity and Born charges with their ground state (6 atoms, 405 k-points, further k-points of its own for the field's response): 66 s on 16 vCPUs (AMD EPYC)."]}}